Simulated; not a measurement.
{"fragment": "SiFN(CH3)2", "formula": "SiC2H6NF", "face": "NbSi₂(10-12)", "about": "Part of a network of reactions for the thermal atomic layer deposition of NbSi2 on itself. The slab was cut from the crystal at rev-vdW-DF2's lattice (a = 4.810, c = 6.607 Å), and is 7.6 Å thick, with its lowest 52% of atoms held and Si outermost. In rev-vdW-DF2 it had the lowest surface energy, by only 1 to 3%, of 24 endings of 6 low-index faces that aren't polar, each in its smallest cell, at chemical potentials midway between those of the film's equilibria with its two neighbouring solids. In rev-vdW-DF2's tests of this slab with Cl, CO and an adatom, a finer k-mesh than the energies' moved an energy of adsorption by up to 0.006 eV (0.5%), a wider cell (where the site was the same) by 0.01 eV (1.0%), and more held layers by 0.03 eV (2.5%), where the percentages are of those energies' mean size.", "method": "Plane-wave PAW DFT. rev-vdW-DF2 made the structures and vibrations, from starts that learned potentials proposed, and r²SCAN+rVV10, optB88-vdW and RPBE are single points on those structures. optB88-vdW is close kin to rev-vdW-DF2, so their agreement shows little, and RPBE has no dispersion, so it binds large fragments too weakly. A star marks what is adsorbed. Each fragment is alone in its cell on a clean face, where a film that grows is crowded and rough. Energies are electronic, with no zero-point energy unless they say so. The slab is Nb27Si60, with its lowest 45 atoms held, in a cell of 1.53 nm² by 25 Å, with a dipole correction. Its k-mesh is 2×2 shifted for structures and 3×3 shifted for energies, which are extrapolated from a Gaussian smearing of 0.2 eV. Each energy had a search for lower electronic states. rev-vdW-DF2's also tested for a magnet, and the other methods have spin only where it found one. Free molecules and solids were relaxed in rev-vdW-DF2 too, in cells and meshes of their own, and each method has one cutoff for them and the slab. Atoms count as bonded within 1.22 times the sum of their covalent radii plus 0.1 Å, and hollows of different stacking aren't told apart. Wavenumbers are with the slab held still, so by the reduced mass the stretch of a bond to one of its atoms is too low, by up to about half where that atom is much the lighter.", "search": "The learned potential PET-MAD relaxed 112 starts, which were made by docking it at random sites. It then tried 96 changes to the lowest. Another learned potential relaxed 144 more starts. DFT relaxed 5 of the proposed structures.", "known_errors": ["Against 9 binding energies of H, O and small molecules on Ru, Rh and Ir, derived from measurements, the mean absolute error was 0.33 eV (29% of the mean size) in rev-vdW-DF2, 0.49 (43%) in r²SCAN+rVV10, 0.33 (29%) in optB88-vdW and 0.29 (25%) in RPBE. In rev-vdW-DF2, all of them were too strong. RPBE's error is mostly that of NH₃ and two alkanes, which it binds too weakly or not at all. In rev-vdW-DF2, 7 differences between them of over 0.2 eV (0.61 on average) were 25% off, and 100% had the right sign. So rev-vdW-DF2 missed our pass mark (0.2 eV and 25%, with differences under 50% off and 85% right in sign). Trends between faces are barely tested. No measured case had a halogen, a precursor or a large ligand, or was on Mo or a compound.", "A random 75 early fragments were searched again, about three times as hard and from another seed. In rev-vdW-DF2 that found a state over 0.1 eV lower (3% of a mean formation energy) in 6 of them, by at most 0.8 eV. The larger ones among them had had about 50 to 65 starts on PET-MAD, where later ones have 112."], "first_starts_that_became_something_else_on_PET-MAD": {"SiN(CH3)2* + F*": 4}, "formation_energy_eV": {"reaction": "2 CH4(g) + NH3(g) + SiH4(g) + HF(g) → SiFN(CH3)2* + 5 H2(g)", "rev-vdW-DF2": -0.99, "r²SCAN+rVV10": -0.84, "optB88-vdW": -0.94, "RPBE": 0.66, "range": "1.65 eV, 192% of their mean size (0.15 eV without RPBE)", "signs": "differ, but only by RPBE's"}, "in_rev-vdW-DF2": {"bonded": "N to 1 Si; Si to 2 Nb and 1 Si", "bonds_to_the_slab_Å": {"N5–Si(s)": [1.95], "Si10–Si(s)": [2.5], "Si10–Nb(s)": [2.61, 2.63]}, "own_bonds_Å": {"C1–N5": 1.49, "N5–C6": 1.48, "N5–Si10": 1.92, "Si10–F11": 1.64}, "bader_charge_e": -0.6, "bader_charges_e": {"C1": 0.28, "N5": -1.49, "C6": 0.28, "Si10": 1.06, "F11": -0.87}, "work_function_eV": {"clean": 4.98, "with_it": 4.54}, "d_band_centre_of_the_bonded_atoms_when_clean_eV": 0.6, "largest_move_of_a_slab_atom_Å": 0.09, "poses_and_their_eV_above_it_on_the_structures_mesh": [["N to 1 Si; Si to 2 Nb and 1 Si", 0.0], ["N to 1 Si; Si to 2 Nb and 1 Si", 0.1], ["N to 1 Nb; Si to 1 Nb and 2 Si", 0.34], ["N to 1 Si; Si to 1 Nb and 2 Si", 0.37], ["N to 1 Nb; Si to 2 Nb and 1 Si", 0.45]], "structure_Å": "C1 0.00 0.00 2.38; H2 0.96 -0.06 1.85; H3 -0.34 -1.02 2.62; H4 0.12 0.58 3.31; N5 -1.00 0.68 1.52; C6 -2.28 0.77 2.28; H7 -3.03 1.32 1.70; H8 -2.65 -0.24 2.49; H9 -2.10 1.30 3.23; Si10 -0.39 2.27 0.64; F11 -0.26 3.22 1.96; Si(s) -1.15 0.09 -0.33; Nb(s) -1.85 2.46 -1.52; Nb(s) 1.22 1.28 -1.19"}, "run_times": ["a search for a fragment's poses with the learned potential PET-MAD (98 atoms): 849 s on 16 vCPUs (AMD EPYC).", "relaxations with a learned potential, and not DFT (98 atoms): 35 s on one shared H100.", "rev-vdW-DF2 relaxation of a slab, 6 runs (87 to 98 atoms): 33 to 1,527 s each on 16 vCPUs (AMD EPYC, Intel Xeon).", "rev-vdW-DF2 single point on a slab, with a search for lower electronic states, 3 runs (87 to 98 atoms): 16 to 248 s each on 16 vCPUs (AMD EPYC).", "r²SCAN+rVV10 single point on a slab, with a search for lower electronic states, 2 runs (87 to 98 atoms): 89 to 464 s each on 16 vCPUs (AMD EPYC, Intel Xeon).", "optB88-vdW single point on a slab, with a search for lower electronic states, 2 runs (87 to 98 atoms): 48 to 568 s each on 16 vCPUs (AMD EPYC, Intel Xeon).", "RPBE single point on a slab, with a search for lower electronic states, 2 runs (87 to 98 atoms): 24 to 127 s each on 16 vCPUs (AMD EPYC, Intel Xeon).", "rev-vdW-DF2 force constants of an adsorbate by finite differences in the DFT code, 2 runs (98 atoms): 1,282 to 2,424 s each on 16 vCPUs (Intel Xeon)."]}